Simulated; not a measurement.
{"what": "The passage of one Cl atom through graphene with a single C vacancy whose 3 rim atoms are replaced by N.", "series": ["Non-metal atoms through graphene with a single C vacancy whose 3 rim atoms are replaced by N (the atom changes)", "Cl atoms through openings in graphene (the opening changes)"], "method": "Plane-wave PAW DFT in VASP 6.6.1, with Gaussian smearing of 0.05 eV, and a correction of the energy for the cell's dipole. Structures, and every value that names no other method, are from r²SCAN+rVV10 on a shifted 2×2 k-mesh, at its own lattice constant. Structures, paths and vibrations are on quicker settings (450 eV, coarser grids and softer datasets), and the values under energies are single points at 500 eV. At each minimum and top the next lower total moment was tried too. So was the next higher, if the free guest and the empty sheet have that much, if moments were opposed, or if the gap for turning a spin was under 1.2 eV. Where a low-lying state had two or more unpaired electrons on separate atoms, one start with those opposed was tried as well. The values of HSE06+D3(BJ), rev-vdW-DF2, RPBE+D3(0) are single points at those structures, from r²SCAN+rVV10's lowest spin state and any of another total within 0.4 eV, and not their own minima or saddles. D3 is added by the library dftd3, with no three-body term. Each value under energies includes the change that r²SCAN+rVV10 gave on a shifted 4×4 k-mesh. The periodic cell is neutral, with one guest, and the sheet free-standing, with no substrate or field. Spin is collinear, with no spin–orbit coupling. Energies are static, with no zero-point or thermal terms, except where they say so.", "search": "The learned potential PET-MAD-S 1.6 proposed the structures: it dropped the atom on up to ten spots of each face (or of one, where they're alike) and put it at 16 random places in the sheet, all within 2.3 Å of the defect's middle, and relaxed 6 ways through, of which 2 had their minima relaxed in DFT. The minima and tops given here were then relaxed in r²SCAN+rVV10, with every atom free and the cell fixed, by our own optimiser. A hop's images were roughly relaxed across it, each with a spring to its proposed place, and its saddle was then converged with no spring. A saddle's order was tested only in the guest's own vibrations. The atom was also dropped into the widest channel in r²SCAN+rVV10 itself, and straight over the potential's best landing if that lay within the sheet and no other drop had reached it. The path is the lowest over all those hops, which may be joined through copies by symmetry. Hops that looked far lower than the highest weren't climbed. No path was tried on which the atom stays behind in place of one of the sheet's, or carries one away, so a lower route may exist.", "lab_check": "This kind missed its only measured barrier: r²SCAN+rVV10 gives 4.2 eV for H through flat graphene, four times the 1.0 eV that one lab infers for it (Sun et al., arXiv:1912.09220), perhaps of another process. H's binding to graphene is within 3% of a value inferred from its lifetime on graphite, and Si's bond in graphene's vacancy within 4% of its imaged length. Six of seven observed sites or moments are right. The exception is H on h-BN, which is seen on B in a thin film, and here rests unbonded. Nothing is checked for the chalcogenides, or for a barrier at a defect.", "known_errors": "The search can miss a lower path or minimum. Two random cases that were searched again, harder and from another seed, gave the same within 1 meV, which is too few to say how often. The cell's size is still untested for atoms. The other functionals are at the main one's lattice constant, so part of their spread is strain. In graphene and h-BN, RPBE gains about 0.8 eV for each Å by which the sheet's bonds lengthen in all, which can be most of a low barrier, and rev-vdW-DF2 a third of that. ", "definitions": "A minimum counts if the guest has pulled none of the sheet's atoms from its place and lies within 3.1 Å of the defect's axis, or else only where no other was found. A landing is the lowest such one that an atom dropped from that side relaxed into, which can lie within the sheet, or any lower one on the paths at over 0.5 Å from the middle on that side, if the way from there has the same top. A barrier is the path's top over that landing, so it leaves out the energy to get away again afterwards. The binding energy is the free atom's and the empty sheet's, less that of the deepest minimum that counts, which needn't lie on the path. A height is over the sheet's middle plane, as that lies about the atom. ", "empty_sheet": {"cell": "N3C68", "lattice_constant_A": 2.456, "faces_are_alike": true, "widest_straight_channel_radius_to_the_nuclei_A": 1.49, "buckling_A": 0.38, "cell_moment_muB": {"r²SCAN+rVV10": 1.0, "HSE06+D3(BJ)": 1.0, "rev-vdW-DF2": 0.72, "RPBE+D3(0)": 0.89}, "about": "It was relaxed from the lowest form that an earlier search, in our DFT code, had found from starts near the plain cut. One whose atoms have hopped to other sites could be lower.", "largest_move_as_the_opening_relaxed_A": 0.22}, "free_atom_moment_muB": {"r²SCAN+rVV10": 1.0, "HSE06+D3(BJ)": 1.0, "rev-vdW-DF2": 1.0, "RPBE+D3(0)": 1.0}, "outcome": "In r²SCAN+rVV10 the top lies 4.3 eV over the free atom, so a landed atom leaves the sheet more easily than it passes, unless leaving has as high a barrier, which wasn't calculated.", "energies": {"barrier_from_above_eV": {"r²SCAN+rVV10": 5.65, "HSE06+D3(BJ)": 5.79, "rev-vdW-DF2": 5.38, "RPBE+D3(0)": 5.51}, "binding_energy_eV": {"r²SCAN+rVV10": 1.34, "HSE06+D3(BJ)": 1.33, "rev-vdW-DF2": 1.52, "RPBE+D3(0)": 1.32}, "top_over_the_free_atom_eV": {"r²SCAN+rVV10": 4.32, "HSE06+D3(BJ)": 4.45, "rev-vdW-DF2": 3.86, "RPBE+D3(0)": 4.19}, "deepest_minimum_over_half_a_molecule_of_Cl₂_eV": {"r²SCAN+rVV10": -0.05, "HSE06+D3(BJ)": -0.02, "rev-vdW-DF2": -0.1, "RPBE+D3(0)": -0.02}, "top_over_half_a_molecule_of_Cl₂_eV": {"r²SCAN+rVV10": 5.6, "HSE06+D3(BJ)": 5.77, "rev-vdW-DF2": 5.28, "RPBE+D3(0)": 5.49}, "deepest_minimum_over_an_adatom_on_the_perfect_sheet_eV": {"r²SCAN+rVV10": -0.45, "HSE06+D3(BJ)": -0.65, "rev-vdW-DF2": -0.45, "RPBE+D3(0)": -0.33}, "top_over_an_adatom_on_the_perfect_sheet_eV": {"r²SCAN+rVV10": 5.2, "HSE06+D3(BJ)": 5.13, "rev-vdW-DF2": 4.92, "RPBE+D3(0)": 5.18}}, "agreement": {"barrier_from_above": "The 4 functionals span 0.41 eV (7% of r²SCAN+rVV10's value), and agree on the sign.", "binding_energy": "The 4 functionals span 0.20 eV (15% of r²SCAN+rVV10's value), and agree on the sign.", "top_over_the_free_atom": "The 4 functionals span 0.59 eV (14% of r²SCAN+rVV10's value), and agree on the sign."}, "the_guest's_vibrations_per_cm": {"about": "Harmonic, and negative where imaginary. The sheet is held still, so the top's lowest, which is taken as the one along the path, can be real. Those under about 100, or 200 for H, are within the noise.", "at_the_landing_from_above": [131, 136, 263], "at_the_top": [199, 411, 505]}, "what_zero_point_energy_would_add_to_the_barrier_eV": 0.02, "rates": {"about": "Passages a second of an atom at the upper landing, by harmonic transition-state theory with no tunnelling: the prefactor times exp(−barrier/kT). The prefactor has only the guest's own vibrations and zero-point energy, with the sheet held still and soft or imaginary modes taken as at least 50 cm⁻¹, so it's rough, by a factor of ten or more. It leaves out getting away on the far side, and the atom's leaving, pairing or etching the sheet by easier ways.", "at_25_C": {"log10_of_the_prefactor_per_s": 11.7, "log10_of_the_rate_per_s": {"r²SCAN+rVV10": -83.8, "HSE06+D3(BJ)": -86.2, "rev-vdW-DF2": -79.2, "RPBE+D3(0)": -81.4}, "spread_in_decades": 6.9}, "at_400_C": {"log10_of_the_prefactor_per_s": 11.8, "log10_of_the_rate_per_s": {"r²SCAN+rVV10": -30.5, "HSE06+D3(BJ)": -31.5, "rev-vdW-DF2": -28.5, "RPBE+D3(0)": -29.4}, "spread_in_decades": 3.1}}, "landing_from_above": {"height_A": 2.16, "nearest_neighbours_A": {"C": [1.92]}, "moment_in_the_guest's_paw_sphere_muB": 0.0, "guest_bader_charge_e": -0.28, "largest_move_of_a_sheet_atom_A": 0.55, "cell_moment_muB": 0}, "top_of_the_path": {"height_A": -0.76, "nearest_neighbours_A": {"C": [1.67], "N": [1.67]}, "moment_in_the_guest's_paw_sphere_muB": 0.0, "guest_bader_charge_e": 0.34, "largest_move_of_a_sheet_atom_A": 1.37, "sheet_bonds_opened": ["C–N from 1.34 to 2.45 Å"], "cell_moment_muB": 0, "energy_of_deforming_the_sheet_alone_eV": 5.32}, "path": {"about": "From above to below, in r²SCAN+rVV10 on the quicker settings and the coarser mesh. Energies count from the landing from above, and the images' include the smearing's entropy. Images are only roughly relaxed, on springs, and can lie a few per cent over a saddle. Of two humps in a hop that mirror each other only one was climbed.", "steps": [{"minimum_eV": 0.0, "height_A": 2.16, "nearest_neighbours_A": {"C": [1.92]}}, {"hop": "it gave no reliable top, but its images lie well under the highest hop's", "highest_image_eV": 4.2}, {"minimum_eV": 4.2, "height_A": 1.59, "nearest_neighbours_A": {"C": [1.71], "N": [1.73]}}, {"hop": "a copy of another by symmetry", "top_eV": 5.63, "images_height_A": [1.59, 1.45, 1.23, 0.86, 0.35, -0.19, -0.76, -1.18, -1.62, -1.98, -2.01, -2.43, -2.36, -2.36], "images_eV": [4.2, 4.4, 4.85, 4.85, 5.06, 5.41, 5.63, 3.94, 2.93, 2.46, 1.71, 0.84, 0.55, 0.43], "images_cell_moment_muB": [0.0, 0.0, 0.0, 0.0, 0.0, 0.0, 0.0, 2.0, 2.0, 2.0, 2.0, 0.0, 0.0, 0.0]}, {"minimum_eV": 0.43, "height_A": -2.35, "nearest_neighbours_A": {"N": [2.38]}}, {"hop": "not climbed, as it looked far lower than the highest"}, {"minimum_eV": 0.0, "height_A": -2.16, "nearest_neighbours_A": {"C": [1.92]}}], "crosses_this_far_from_the_axis_A": 1.0, "higher_paths_tops_eV": [6.78]}, "structures": {"about": "Cartesian positions in Å, from r²SCAN+rVV10, of the guest and then of 24 of the sheet's atoms about its way.", "cell": [[14.737, 0.0, 0.0], [-7.368, 12.762, 0.0], [0.0, 0.0, 14.0]], "empty": ["N 1.29 -0.75 -0.04", "C -1.17 2.14 -0.06", "N -0.01 1.50 -0.18", "C -2.45 4.26 0.02", "C -1.22 3.56 -0.01", "C 1.27 -2.08 0.02", "C 2.48 -2.84 0.02", "C 2.44 -0.06 -0.06", "C 3.70 -0.72 -0.03", "C 1.16 2.13 -0.11", "C 2.41 1.39 -0.10", "C 0.00 4.27 -0.02", "C 1.22 3.56 -0.04", "C 3.70 -2.14 0.00", "C 3.64 2.10 -0.06", "C 2.45 4.26 -0.03", "C -3.69 -0.72 0.02", "C -2.47 -2.83 0.03", "C -2.44 -0.05 0.08", "N -1.30 -0.74 0.20", "C -3.65 2.11 0.01", "C -2.41 1.39 0.01", "C -1.26 -2.08 0.10", "C 0.00 -2.78 0.07"], "landing_from_above": ["Cl -2.43 1.41 2.48", "N 1.29 -0.74 -0.19", "C -1.13 2.15 0.24", "N 0.00 1.51 0.23", "C -2.45 4.26 0.09", "C -1.22 3.56 0.09", "C 1.27 -2.08 -0.10", "C 2.47 -2.84 -0.05", "C 2.43 -0.06 -0.10", "C 3.69 -0.72 -0.05", "C 1.18 2.14 0.04", "C 2.41 1.39 -0.06", "C 0.00 4.27 0.01", "C 1.23 3.56 -0.01", "C 3.70 -2.13 -0.05", "C 3.64 2.11 -0.07", "C 2.46 4.26 -0.06", "C -3.69 -0.73 0.09", "C -2.47 -2.84 -0.01", "C -2.43 -0.10 0.25", "N -1.30 -0.76 0.23", "C -3.68 2.12 0.20", "C -2.41 1.39 0.56", "C -1.27 -2.09 0.04", "C 0.00 -2.78 -0.05"], "top_of_the_path": ["Cl 0.06 1.14 -0.44", "N 1.40 -0.80 -0.79", "C -1.38 2.19 0.86", "N -0.23 1.49 1.17", "C -2.49 4.26 0.34", "C -1.27 3.55 0.44", "C 1.29 -2.09 -0.40", "C 2.49 -2.84 -0.22", "C 2.53 -0.08 -0.64", "C 3.75 -0.74 -0.36", "C 1.39 2.15 -0.55", "C 2.55 1.39 -0.66", "C -0.01 4.19 0.13", "C 1.24 3.52 -0.20", "C 3.72 -2.15 -0.24", "C 3.75 2.12 -0.47", "C 2.47 4.24 -0.23", "C -3.72 -0.72 0.31", "C -2.47 -2.82 0.06", "C -2.49 -0.05 0.47", "N -1.33 -0.72 0.28", "C -3.74 2.13 0.46", "C -2.55 1.42 0.69", "C -1.27 -2.04 0.03", "C 0.00 -2.74 -0.20"]}, "run_times": ["r²SCAN+rVV10 relaxations of the perfect sheet's unit in VASP, at eight lattice constants (2 atoms): 292 s on 8 vCPUs (AMD EPYC).", "r²SCAN+rVV10 relaxation in VASP, with any trials of other spin states, 15 runs (71 to 72 atoms): 1,064 to 14,565 s each on 16 vCPUs (AMD EPYC, Intel Xeon).", "a search for resting places and paths, by the learned potential PET-MAD-S 1.6 (72 atoms): 1,356 s on 8 vCPUs (AMD EPYC).", "r²SCAN+rVV10 relaxation of one image across its path, in VASP, 32 runs (72 atoms): 1,168 to 9,924 s each on 16 vCPUs (AMD EPYC, Intel Xeon).", "r²SCAN+rVV10 search for the lowest crossing of two spin states, in VASP (72 atoms): 18,160 s on 16 vCPUs (AMD EPYC).", "r²SCAN+rVV10 search for a saddle in VASP, with the guest's vibrations and any trials of other spin states there, 2 runs (72 atoms): 2,768 to 11,309 s each on 16 vCPUs (AMD EPYC, Intel Xeon).", "r²SCAN+rVV10 search for a saddle in VASP, which didn't settle (72 atoms): 5,571 s on 16 vCPUs (AMD EPYC).", "single points in VASP, with any trials of other spin states, by r²SCAN+rVV10, rev-vdW-DF2, RPBE+D3(0), 3 runs (71 to 72 atoms): 4,594 to 7,989 s each on 16 vCPUs (AMD EPYC).", "single points in VASP, with any trials of other spin states, by r²SCAN+rVV10, HSE06+D3(BJ), 3 runs (71 to 72 atoms): 1,901 to 2,890 s each on 32 vCPUs (AMD EPYC).", "single points in VASP, with any trials of other spin states, by r²SCAN+rVV10 (71 atoms): 3,011 s on 16 vCPUs (AMD EPYC).", "the guest's vibrations by finite differences, in r²SCAN+rVV10, in VASP (72 atoms): 774 s on 16 vCPUs (AMD EPYC).", "single points in VASP, with any trials of other spin states, by r²SCAN+rVV10, rev-vdW-DF2, RPBE+D3(0), 2 runs (1 to 2 atoms): 192 to 544 s each on 8 vCPUs (AMD EPYC).", "single points in VASP, with any trials of other spin states, by r²SCAN+rVV10, HSE06+D3(BJ), 2 runs (1 to 2 atoms): 138 to 360 s each on 8 vCPUs (AMD EPYC, Intel Xeon).", "single points in VASP, with any trials of other spin states, by r²SCAN+rVV10 (1 atoms): 139 s on 8 vCPUs (AMD EPYC).", "r²SCAN+rVV10 relaxation in VASP, with any trials of other spin states (2 atoms): 203 s on 8 vCPUs (Intel Xeon)."]}